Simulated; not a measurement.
{"formula": "UAl4", "space_group": "Imma", "property": "altermagnetism and spin splitting", "method": {"name": "r²SCAN", "program": "dft", "known_error": "Its classing of a given order agreed with a second analysis for all 137 antiferromagnets in our tests, so it is as sure as the calculated order and structure."}, "notes": ["These values belong to the calculated collinear order, which may well not be the real one, and another order would have others.", "The values leave out spin–orbit coupling.", "The remaining notes are on the crystal's structure and ground state.", "A partly filled 5f shell has several states in r²SCAN, and a calculation can end in one that is up to 0.1 eV per atom above the lowest, with another gap and another ranking of the magnetic orders. In our tests, r²SCAN's volumes for metals with moments on uranium ran from 4% too small to 7% too large.", "The moments on uranium are the spins alone, without the orbital moment, which opposes the spin and is usually as large or larger. The real moments on uranium, and their order, may be quite different, and in many such metals they vanish.", "DFT can miss strong correlation in the 5f bands of uranium, so the real states at the Fermi level may be quite different.", "r²SCAN can give a metal moments that are too large, or that the real one lacks, and can choose the wrong order."], "structure": {"cell": {"a": 4.418, "b": 6.219, "c": 13.837}, "sites": [["U", "4e", 0, 0.25, 0.3917], ["Al", "4a", 0, 0, 0], ["Al", "4e", 0, 0.25, 0.6155], ["Al", "8h", 0, 0.0288, 0.8012]], "relaxed_in": "r²SCAN", "starting_structure": "a calculated one from the Materials Project"}, "values": {"is_altermagnet": false, "largest_spin_moment_within_a_sphere_μB": 2.38}, "ground_state": {"method": "r²SCAN", "program": "dft", "energy_above_hull_meV_per_atom": 0, "magnetic_order": "antiferromagnetic"}, "notes_on_the_results": {"notes": ["In the calculated order, spins are opposed in all of the U–U pairs at 4.32 Å and in all at 4.42 Å. The real crystal's pattern can be another.", "It isn't an altermagnet, since a translation takes one spin's atoms to the other's, which makes the two spins' bands the same at every k-point. None of the orders that were searched is one."]}}